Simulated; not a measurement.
{"formula": "H5As3O10", "space_group": "P-1", "property": "large polarons", "method": {"name": "r²SCAN+rVV10, by Fröhlich's model and Feynman's solution of it, from the band masses, the Born charges and the vibrations at Γ, with the response to a field in r²SCAN", "program": "dft", "known_error": "In our tests on six simple semiconductors and halides, the electrons' coupling lay within 20% of the value that follows from measurements in five (listed by Devreese, arXiv:cond-mat/0004497) and was half of it in CuCl (whose measured phonon we took from memory), and holes, edges of d or f bands and compounds of Pb, Bi or Po weren't tested."}, "notes": ["The remaining notes are on the crystal's structure and ground state.", "The gap in r²SCAN+rVV10 is typically 20 to 30% too narrow, by our tests."], "caution": "Some of these results are doubtful; see the notes after them.", "values": {"electron_frohlich_coupling": null, "electron_polaron_binding_meV": null, "electron_polaron_mass_m_e": null, "hole_frohlich_coupling": null, "hole_polaron_binding_meV": null, "hole_polaron_mass_m_e": null, "mean_longitudinal_polar_phonon_meV": null}, "structure": {"cell": {"a": 4.666, "b": 5.645, "c": 7.128, "alpha": 100.49, "beta": 98.03, "gamma": 100.67}, "sites": [["H", "1a", 0, 0, 0], ["H", "2i", 0.2205, 0.6654, 0.8937], ["H", "2i", 0.439, 0.3009, 0.3293], ["As", "1f", 0.5, 0, 0.5], ["As", "2i", 0.1079, 0.2591, 0.7727], ["O", "2i", 0.0004, 0.794, 0.021], ["O", "2i", 0.1817, 0.735, 0.3979], ["O", "2i", 0.3228, 0.5515, 0.8169], ["O", "2i", 0.3341, 0.0633, 0.7229], ["O", "2i", 0.3096, 0.1986, 0.3945]], "relaxed_in": "r²SCAN+rVV10", "starting_structure": "a calculated one from the Materials Project"}, "ground_state": {"method": "r²SCAN+rVV10", "program": "dft", "energy_above_hull_meV_per_atom": 0, "magnetic_order": "none"}, "notes_on_the_results": {"notes": ["A vibration at Γ is imaginary, at 486i cm⁻¹, so the crystal would distort. That vibration's kinetic energy is 56% H, 27% O and 16% As. The model can't be solved with that vibration. ε∞, which doesn't depend on the vibrations, is 2.92."]}, "run_times": {"this_property": ["r²SCAN+rVV10 finite-difference Γ-point phonons with their ground state (18 atoms, 60 k-points): 2.3 min on 16 vCPUs (AMD EPYC).", "r²SCAN DFPT permittivity and Born charges with their ground state (18 atoms, 60 k-points, further k-points of its own for the field's response): 12 s on 16 vCPUs (AMD EPYC).", "r²SCAN+rVV10 single point with band energies, 2 runs (18 atoms, 60 k-points): 8 s (bands at 189 k-points) and 13 s (bands at 392 k-points) on 16 vCPUs (AMD EPYC).", "Together these used 45 vCPU-minutes."]}}